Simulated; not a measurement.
{"formula": "Lu2CoGa3", "space_group": "P-3m1", "property": "magnetic ground state among collinear orders", "method": {"name": "r²SCAN", "program": "dft", "known_error": "On metals of V to Ni other than oxides and halides in our tests, it told rightly whether a magnet has a net moment or is an antiferromagnet in 82 of 96, made strong magnets' net moments 14% too large on average, and gave moments to 13 of 22 that have no magnetic order. Its competing phases and elements may have used any of our builds. Put on one zero, their energies agreed within 0.13 meV per atom in nine of ten, but about one magnetic run in fifty ended in another state."}, "notes": ["The moments are spins alone, and a site's is that within a sphere whose radius is about 0.4 of its atom's shortest bond.", "A label such as Lu2 counts that element's sites, in the structure's order.", "A real form can lie above another if it is made at high pressure or temperature. DFT can also misrank two forms, as r²SCAN puts rutile above anatase, and hcp Co above bcc.", "r²SCAN puts the magnetic metals Cr, Fe and Co too low in energy beside many of their compounds, so one that has been made can seem unstable, most of all where that element is among its competing phases.", "Plain r²SCAN's moments in the antiferromagnetic metals that we tested were about right where the measured ones are large, but 1 to 2 μB too high where those are about 2 μB or less. Plain r²SCAN also gives moments, small or large, to many metals that have no magnetic order."], "caution": "Some of these results are doubtful; see the notes after them.", "structure": {"cell": {"a": 8.627, "c": 6.695}, "sites": [["Lu", "2c", 0, 0, 0.248], ["Lu", "6i", 0.4715, 0.5285, 0.2483], ["Co", "2d", "1/3", "2/3", 0.6006], ["Co", "2d", "1/3", "2/3", 0.9591], ["Ga", "6i", 0.1703, 0.8297, 0.5464], ["Ga", "6i", 0.1719, 0.8281, 0.9505]], "relaxed_in": "r²SCAN", "starting_structure": "a measured one from the Crystallography Open Database"}, "values": {"magnetic_order": "antiferromagnetic", "kind_of_order_is_decided_in_this_method": true, "net_moment_μB_per_formula_unit": 0.0, "site_moments_μB": {"Lu2": [0.04, -0.04, 0.0], "Co2": [1.04, -1.04], "Co1": [1.63, -1.63]}, "list_of_orders": [{"order": "parallel spins", "energy_meV_per_magnetic_atom": 0}, {"order": "the ground state's order (spins opposed in none of the Co–Co pairs at 2.40 Å, all at 4.27 Å and half at 5.07 Å)", "energy_meV_per_magnetic_atom": 1.0}, {"order": "spins opposed in none of the Co–Co pairs at 2.40 Å, none at 4.27 Å and 1/3 at 5.07 Å", "energy_meV_per_magnetic_atom": 4.5}, {"order": "spins opposed in none of the Co–Co pairs at 2.40 Å, none at 4.27 Å and 2/3 at 5.07 Å", "energy_meV_per_magnetic_atom": 5.8}, {"order": "spins opposed in all of the Co–Co pairs at 2.40 Å, none at 4.27 Å and half at 5.07 Å (1.0 μB on Co)", "energy_meV_per_magnetic_atom": 156}]}, "ground_state": {"method": "r²SCAN", "program": "dft", "energy_above_hull_meV_per_atom": 15}, "notes_on_the_results": {"notes": ["By their coarse meshes of k-points, the list's energies can be several meV off.", "The crystal's relaxation began in space group P6_3/mmc with 24 atoms in the primitive cell, and didn't keep that symmetry.", "Started from a learned potential's guess instead, DFT relaxes the crystal into another form, with space group P6_3/mmc and 18.15 Å³ per atom, which is 15 meV per atom lower. That form is antiferromagnetic, with moments of up to 1.21 μB within atomic spheres.", "Another structure of this formula, a measured one (COD 1527419) in space group P6_3/mmc, lies 15 meV per atom below the crystal.", "Spins are parallel out to 2.40 Å, and opposed in all of the Co1–Co2 pairs at 4.29 Å and in 1/3 of the Co2–Co2 pairs at 5.01 Å. The spins form (1 −1 1) layers 1.8 to 3.2 Å apart, two up and two down. In the usual hexagonal axes of the undistorted crystal, they are (101) layers.", "This is the lowest state found from 13 collinear starts. The list's distances and energies, per Co, are from rougher runs with fewer k-points, on the structure relaxed from parallel spins. With the two compared states relaxed and with the full k-points, this state lies 8.4 meV per Co below parallel spins. The list leaves out further states, from +17.9 up."]}}